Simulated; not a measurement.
{"material": "amorphous SiO₂/largely crystalline HfO₂ with an oxide layer of Al", "family": "dipole layers between amorphous silica and largely crystalline hafnia", "design": {"dopant": "Al", "codopant": null, "share": 50}, "added_cations_1e14_per_cm2": {"Al": 7.26}, "method": "Learned potentials made this structure. NEP89 quenched the two films, and PET-MAD relaxed them, and then, with every mass set to 25 u, melted the middle of the stack at 5000 K, held it at 3200 K for 4.5 ps, cooled it to 1400 K in 9 ps and then to 100 K, and relaxed it. r²SCAN at 500 eV (PAW, Γ point, dipole correction) then relaxed it for up to 12 steps, towards 0.12 eV/Å. Atoms tagged 0 stayed where the potentials put them, and those tagged 2 moved as one body. The undoped stacks' and crystalline oxides' values were calculated beforehand in the DFT code, with the same PAW files. A threshold shift is the vacuum step of a blank, which is the same stack with a layer of HfO₂, less this stack's.", "check_against_measurements": "This method missed its check: for six elements, differences between mean shifts were 0.32 V off, where 0.25 was allowed and predicting no change gives 0.44. That supports a large change's direction, and not its size. The other quantities are unchecked. Measured with Al alone, in other stacks: +40 mV for each 10¹⁴/cm² (Suarez-Segovia et al., IEEE Electron Device Letters), and +0.12 V for 0.56 nm of its oxide (Zheng et al., IEEE Transactions on Electron Devices, 2022).", "limits": "There is no silicon channel, gate metal or fixed charge, and the layer was put at the interface by hand. The potentials have no explicit long-range electrostatics. PET-MAD's energies favour large dipoles more than r²SCAN's do, so it probably exaggerates differences between layers. The slab's free faces can set its gap. The melt's height is fixed by an assumed volume for each oxide, which the added thickness mostly repeats.", "note": "This is one small glass. Its step scatters from glass to glass by 0.6 to 1.2 V, depending on the layer, so only the mean of many is a prediction. A state's shares are as the DFT code divides it among the atoms, and another division would give other shares.", "zero_of_the_shifts": "The blank only adds HfO₂ to HfO₂, which should shift nothing, yet its vacuum step lies 0.26 ± 0.05 V from that of the stack with no layer, for an unknown cause. So the zero of these shifts is unsure by about that much, and those from the blank were mostly more negative than the measured ones.", "threshold_shift_of_all_cells_V": {"mean": 0.183, "standard_error": 0.08, "cells": 128, "mean_from_the_stack_with_no_layer": 0.448}, "r2SCAN": {"vacuum_step_hafnia_less_silica_eV": -2.337, "slab_gap_eV": 3.977, "highest_filled_state_shares": {"Si": 0.0, "O": 0.95, "Hf": 0.04, "Al": 0.01}, "lowest_empty_state_shares": {"Si": 0.0, "O": 0.44, "Hf": 0.56, "Al": 0.0}, "threshold_shift_V": -0.065, "largest_force_left_eV_per_angstrom": 0.092, "dopants": {"Al": {"effective_coordination_number": 4.11, "oxygen_bond_angstrom": 1.787, "share_of_its_oxygens_on_Si": 0.61, "share_of_its_oxygens_on_Hf": 0.46}}, "Si_O_Si_bridges": 39, "oxygens_on_one_Si": 18, "O_O_bonds": 0}, "structure_from_the_learned_potentials": {"cell_angstrom": [10.5, 10.5, 28.0], "elements": "Si O O O O O Si Si Si O O Si O O O O Si O Si O O Si Si O O O Si O O Si O O Si Si O Si O Si O O Si Si Si O O O O O Si O O O O O O O O O Si O O O Si O Si O Si O O O Si O Hf Hf Hf O O O O O O O O O O O O Hf Hf Hf O O Hf Hf Hf O Hf Hf O Hf Hf O O O O O Hf O O O Hf Hf O Hf O O O Hf O Hf O O O O O O O O Hf O O O O O O Hf Hf Hf O Hf O O O O O O O O Al O Al Al Al O Al O Al Al O O O O Al O", "tags": "11100010111010010101100000010100011110001100100101010010101101101001010122221122211221111112112221212121112211112111221221111222221221212221112211111111111111111111", "positions_angstrom": [[8.459, 4.032, 10.682], [9.035, 5.111, 9.612], [4.145, 10.34, 9.278], [1.648, 9.165, 5.389], [3.771, 7.743, 5.011], [7.476, 1.032, 5.652], [0.561, 10.027, 14.151], [8.667, 5.42, 8.065], [6.959, 0.169, 13.349], [0.091, 0.207, 12.47], [7.186, 3.313, 10.025], [5.131, 8.196, 5.798], [0.24, 8.332, 11.285], [7.151, 5.95, 7.945], [3.136, 3.356, 6.954], [8.065, 4.568, 12.121], [9.757, 3.975, 6.042], [9.9, 3.104, 10.972], [4.71, 3.02, 6.926], [4.69, 2.612, 11.029], [1.528, 4.222, 9.196], [0.182, 9.459, 6.005], [2.316, 7.725, 5.707], [6.136, 0.165, 7.674], [9.752, 8.157, 5.667], [8.655, 4.036, 7.231], [6.038, 0.501, 6.114], [1.833, 10.047, 10.222], [9.465, 2.635, 5.237], [1.002, 3.979, 10.735], [4.958, 1.707, 5.988], [1.26, 6.576, 5.288], [10.224, 6.617, 5.852], [3.297, 9.376, 10.247], [6.379, 0.933, 10.049], [5.82, 2.442, 9.902], [10.152, 2.717, 13.778], [5.891, 5.716, 6.956], [1.317, 1.88, 8.256], [0.708, 3.971, 6.76], [5.759, 10.223, 9.183], [3.496, 3.062, 12.027], [0.189, 0.71, 8.414], [9.818, 6.382, 7.424], [6.579, 5.031, 15.686], [0.458, 9.828, 7.581], [9.933, 0.17, 5.289], [5.372, 7.384, 12.256], [9.016, 1.282, 6.005], [3.437, 2.269, 13.408], [6.062, 6.858, 5.782], [10.088, 0.315, 9.914], [9.345, 1.273, 7.626], [4.539, 5.926, 7.848], [3.442, 7.837, 9.631], [2.402, 7.455, 7.317], [0.957, 5.384, 11.462], [9.585, 5.311, 5.114], [0.42, 9.879, 10.988], [1.988, 2.86, 11.356], [4.741, 8.423, 7.369], [6.176, 8.818, 9.902], [7.937, 5.026, 16.484], [5.104, 2.772, 8.47], [6.545, 8.2, 11.398], [5.697, 9.625, 5.291], [1.774, 3.389, 7.825], [7.771, 7.198, 11.213], [5.662, 4.224, 6.356], [3.715, 4.625, 12.262], [3.788, 7.325, 8.124], [7.01, 9.47, 12.287], [4.453, 4.598, 22.549], [7.954, 9.851, 22.568], [6.203, 1.934, 21.453], [7.953, 0.819, 21.175], [2.671, 7.342, 19.324], [1.903, 10.487, 18.194], [6.205, 8.556, 22.937], [4.454, 3.345, 20.964], [7.957, 8.6, 20.982], [3.646, 3.093, 17.108], [7.467, 10.116, 14.844], [6.201, 5.746, 22.982], [6.2, 0.5, 22.989], [0.931, 3.321, 16.748], [5.251, 1.929, 18.85], [4.584, 7.609, 18.429], [5.788, 6.688, 14.875], [2.862, 4.859, 16.46], [5.867, 7.675, 16.609], [4.453, 0.818, 21.167], [0.084, 3.982, 15.089], [0.916, 3.091, 18.747], [4.453, 9.852, 22.564], [0.953, 0.819, 21.168], [0.953, 4.6, 22.555], [4.387, 3.808, 18.899], [4.456, 8.598, 20.981], [5.617, 9.704, 15.921], [7.952, 4.598, 22.553], [2.295, 4.636, 18.878], [2.703, 0.502, 22.985], [4.145, 0.677, 15.943], [9.828, 7.453, 19.287], [4.02, 5.688, 14.886], [2.705, 7.188, 21.462], [9.7, 3.306, 22.928], [5.409, 0.398, 13.829], [2.652, 2.134, 19.37], [3.743, 0.971, 17.907], [1.005, 6.281, 18.759], [9.706, 8.558, 22.938], [8.057, 4.442, 19.109], [1.375, 6.187, 16.871], [6.155, 4.576, 19.308], [7.954, 6.074, 21.169], [9.702, 1.937, 21.457], [2.464, 7.124, 12.942], [9.705, 7.189, 21.463], [2.705, 5.747, 22.982], [4.509, 9.531, 17.814], [10.143, 4.676, 19.1], [7.992, 6.055, 17.787], [10.085, 1.619, 19.333], [2.704, 3.307, 22.92], [0.949, 3.346, 20.971], [9.704, 0.501, 22.989], [2.703, 1.935, 21.451], [7.953, 3.346, 20.968], [1.778, 4.726, 14.543], [9.703, 5.747, 22.983], [0.955, 6.071, 21.168], [8.217, 3.633, 17.29], [0.954, 8.597, 20.981], [0.387, 10.158, 19.231], [0.953, 9.853, 22.564], [6.204, 7.189, 21.461], [6.202, 3.304, 22.922], [8.07, 8.121, 18.165], [4.251, 5.726, 17.675], [2.139, 10.342, 14.177], [4.455, 6.071, 21.164], [2.703, 8.559, 22.935], [9.231, 5.432, 15.561], [6.338, 7.526, 19.313], [7.913, 1.34, 12.786], [9.516, 9.737, 17.957], [9.562, 1.789, 12.47], [3.719, 9.46, 11.788], [2.947, 5.502, 13.48], [0.748, 6.982, 12.271], [3.93, 8.194, 12.913], [8.872, 8.08, 16.217], [9.349, 7.262, 14.714], [7.62, 6.988, 14.022], [3.665, 0.787, 14.205], [8.271, 6.225, 12.534], [0.134, 8.464, 14.102], [4.634, 8.452, 14.542], [7.219, 9.807, 17.252], [10.112, 0.193, 15.273], [8.777, 9.917, 16.172], [9.906, 6.324, 13.244]]}, "structure_after_r2SCAN": {"cell_angstrom": [10.5, 10.5, 28.0], "elements": "Si O O O O O Si Si Si O O Si O O O O Si O Si O O Si Si O O O Si O O Si O O Si Si O Si O Si O O Si Si Si O O O O O Si O O O O O O O O O Si O O O Si O Si O Si O O O Si O Hf Hf Hf O O O O O O O O O O O O Hf Hf Hf O O Hf Hf Hf O Hf Hf O Hf Hf O O O O O Hf O O O Hf Hf O Hf O O O Hf O Hf O O O O O O O O Hf O O O O O O Hf Hf Hf O Hf O O O O O O O O Al O Al Al Al O Al O Al Al O O O O Al O", "tags": "11100010111010010101100000010100011110001100100101010010101101101001010122221122211221111112112221212121112211112111221221111222221221212221112211111111111111111111", "positions_angstrom": [[8.55, 4.165, 10.727], [9.086, 5.19, 9.602], [4.225, 10.418, 9.213], [1.648, 9.165, 5.389], [3.771, 7.743, 5.011], [7.476, 1.032, 5.652], [0.972, 10.334, 14.025], [8.667, 5.42, 8.065], [7.296, 0.521, 13.158], [0.413, 0.449, 12.409], [7.234, 3.454, 10.126], [5.131, 8.196, 5.798], [0.326, 8.476, 11.325], [7.151, 5.95, 7.945], [3.136, 3.356, 6.954], [8.317, 4.833, 12.15], [9.757, 3.975, 6.042], [10.062, 3.29, 10.949], [4.71, 3.02, 6.926], [4.775, 2.647, 11.0], [1.612, 4.295, 9.145], [0.182, 9.459, 6.005], [2.316, 7.725, 5.707], [6.136, 0.165, 7.674], [9.752, 8.157, 5.667], [8.655, 4.036, 7.231], [6.038, 0.501, 6.114], [1.945, 10.101, 10.194], [9.465, 2.635, 5.237], [1.121, 4.162, 10.685], [4.958, 1.707, 5.988], [1.26, 6.576, 5.288], [10.224, 6.617, 5.852], [3.417, 9.454, 10.196], [6.498, 1.037, 10.008], [5.906, 2.532, 9.876], [10.513, 3.109, 13.668], [5.891, 5.716, 6.956], [1.317, 1.88, 8.256], [0.708, 3.971, 6.76], [5.836, 10.311, 9.193], [3.656, 3.315, 11.935], [0.189, 0.71, 8.414], [9.818, 6.382, 7.424], [6.974, 5.572, 15.507], [0.458, 9.828, 7.581], [9.933, 0.17, 5.289], [5.694, 7.713, 12.442], [9.016, 1.282, 6.005], [3.655, 2.679, 13.394], [6.062, 6.858, 5.782], [10.152, 0.373, 9.932], [9.345, 1.273, 7.626], [4.539, 5.926, 7.848], [3.501, 7.894, 9.634], [2.402, 7.455, 7.317], [1.125, 5.612, 11.315], [9.585, 5.311, 5.114], [0.551, 10.005, 10.98], [2.115, 3.087, 11.369], [4.741, 8.423, 7.369], [6.283, 8.928, 9.929], [8.294, 5.559, 16.363], [5.104, 2.772, 8.47], [6.821, 8.435, 11.403], [5.697, 9.625, 5.291], [1.774, 3.389, 7.825], [8.003, 7.395, 11.171], [5.662, 4.224, 6.356], [3.977, 4.882, 11.956], [3.788, 7.325, 8.124], [7.36, 9.757, 12.167], [4.895, 5.254, 22.323], [8.395, 10.506, 22.342], [6.645, 2.589, 21.227], [8.395, 1.474, 20.949], [3.101, 7.96, 19.094], [2.324, 11.17, 17.967], [6.646, 9.212, 22.711], [4.896, 4.001, 20.739], [8.398, 9.256, 20.756], [4.056, 3.665, 16.89], [7.837, 10.546, 14.66], [6.643, 6.401, 22.756], [6.642, 1.155, 22.763], [1.305, 4.012, 16.489], [5.713, 2.573, 18.648], [5.017, 8.183, 18.203], [6.2, 7.227, 14.684], [3.242, 5.414, 16.23], [6.311, 8.243, 16.441], [4.895, 1.473, 20.941], [0.47, 4.576, 14.745], [1.336, 3.725, 18.482], [4.894, 10.508, 22.338], [1.394, 1.475, 20.942], [1.395, 5.255, 22.329], [4.838, 4.438, 18.669], [4.897, 9.253, 20.755], [6.023, 10.242, 15.792], [8.393, 5.254, 22.327], [2.711, 5.261, 18.593], [3.145, 1.158, 22.759], [4.556, 1.218, 15.766], [10.247, 8.042, 19.079], [4.49, 6.14, 14.631], [3.146, 7.844, 21.236], [10.141, 3.962, 22.702], [5.752, 0.801, 13.608], [3.106, 2.794, 19.154], [4.195, 1.603, 17.717], [1.437, 6.906, 18.497], [10.148, 9.214, 22.712], [8.468, 5.104, 18.963], [1.825, 6.841, 16.614], [6.56, 5.259, 19.172], [8.395, 6.729, 20.943], [10.144, 2.592, 21.231], [2.798, 7.414, 12.764], [10.146, 7.845, 21.237], [3.147, 6.402, 22.756], [4.94, 10.128, 17.664], [10.578, 5.297, 18.853], [8.344, 6.654, 17.611], [10.524, 2.258, 19.109], [3.146, 3.962, 22.694], [1.39, 4.002, 20.745], [10.146, 1.157, 22.763], [3.145, 2.591, 21.225], [8.394, 4.002, 20.742], [2.254, 5.16, 14.304], [10.145, 6.402, 22.757], [1.396, 6.727, 20.943], [8.514, 4.191, 17.217], [1.395, 9.252, 20.755], [0.821, 10.813, 19.004], [1.395, 10.509, 22.338], [6.646, 7.844, 21.235], [6.644, 3.96, 22.696], [8.483, 8.708, 18.005], [4.678, 6.302, 17.425], [2.56, 10.616, 14.008], [4.896, 6.727, 20.938], [3.145, 9.214, 22.709], [9.646, 5.929, 15.536], [6.752, 8.153, 19.122], [8.262, 1.67, 12.582], [9.968, 10.329, 17.747], [9.933, 2.07, 12.437], [3.978, 9.678, 11.675], [3.463, 5.843, 13.238], [1.092, 7.165, 12.178], [4.162, 8.591, 12.956], [9.268, 8.603, 16.079], [9.764, 7.663, 14.664], [8.09, 7.428, 13.894], [4.026, 1.168, 14.066], [8.668, 6.497, 12.478], [0.556, 8.77, 14.028], [4.901, 8.96, 14.529], [7.646, 10.392, 17.087], [10.528, 0.602, 15.071], [9.175, 10.426, 15.988], [10.328, 6.492, 13.271]]}, "run_times": ["melt and quench of 2 cells with the learned potential PET-MAD, 64 runs (164 atoms): 2,243 to 5,578 s each on 4 vCPUs (AMD EPYC, Intel Xeon).", "r²SCAN relaxation, 128 runs (164 atoms): 92 to 671 s each on 16 vCPUs (AMD EPYC, Intel Xeon).", "HSE06 single point, 4 runs (164 atoms): 344 to 856 s each on 16 vCPUs (AMD EPYC, Intel Xeon)."]}